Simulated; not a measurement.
{"formula": "Li11TiP5", "space_group": "Cm", "property": "refractive index and optical absorption", "method": {"name": "r²SCAN by independent particles, moved to HSE06's gap, without excitons, local fields, phonons or spin–orbit coupling", "program": "dft", "known_error": "In our tests on 54 crystals with direct gaps over 1.2 eV, it missed the refractive index measured below the gap by 3% on average, while Abbe numbers were about a quarter too high, and absorption near the edge was often only half the measured."}, "notes": ["The onsets share the error of HSE06's gap. In our tests on 150 semiconductors to which it gave 1 to 4 eV, HSE06 missed the measured gap by 0.3 eV on average, and was up to about 1 eV too narrow in ionic ones.", "Coordinates of k are in the reciprocal axes of the conventional cell."], "caution": "The crystal's structure or ground state is in some doubt; see the notes after the results.", "values": {"refractive_index_at_long_wavelengths": 2.77, "electronic_permittivity": 7.65, "refractive_index_at_589_nm": 3.5, "refractive_index_at_589_nm_by_polarisation": {"along b": 3.25, "at 47° from a": 3.35, "at 18° from c": 3.87}, "birefringence_at_long_wavelengths": 0.205, "birefringence_at_589_nm": 0.62, "abbe_number": null, "onset_of_direct_absorption_at_1_per_μm_eV": 1.7, "onset_above_band_gap_eV": 0.45, "onset_of_direct_absorption_at_10_per_μm_eV": 2.16, "direct_absorption_at_589_nm_per_μm": 6.9, "efficiency_of_an_ideal_solar_cell_0.5_μm_thick_by_direct_absorption_percent": 19.3}, "structure": {"cell": {"a": 13.988, "b": 4.126, "c": 10.346, "beta": 119.06}, "sites": [["Li", "2a", 0, 0, 0], ["Li", "2a", -0.0893, 0, 0.7033], ["Li", "2a", -0.0008, 0, 0.4964], ["Li", "2a", 0.1759, 0, 0.2843], ["Li", "2a", 0.2196, 0, 0.5909], ["Li", "2a", 0.1721, 0, 0.7935], ["Li", "2a", 0.3975, 0, 0.5388], ["Li", "2a", 0.395, 0, 0.0768], ["Li", "2a", 0.574, 0, 0.3827], ["Li", "2a", 0.5832, 0, 0.8774], ["Li", "2a", 0.7909, 0, 0.8238], ["Ti", "2a", 0.7953, 0, 0.1964], ["P", "2a", 0.2041, 0, 0.0605], ["P", "2a", 0.3933, 0, 0.8317], ["P", "2a", 0.5983, 0, 0.641], ["P", "2a", 0.7862, 0, 0.4192], ["P", "2a", 0.974, 0, 0.2347]], "relaxed_in": "r²SCAN", "starting_structure": "a calculated one from the Materials Project"}, "ground_state": {"method": "r²SCAN", "program": "dft", "energy_above_hull_meV_per_atom": 19, "magnetic_order": "none"}, "notes_on_the_results": {"notes": ["Every transition is moved up by 0.46 eV, which makes the least direct gap 1.57 eV, as in HSE06. The band gap in HSE06 is 1.25 eV, and without phonons nothing is absorbed between the two.", "The transition across r²SCAN's least direct gap, at the zone-boundary point k = (1, 0, −0.5), is weak: its Kane energy 2|p|²/m is 0.03 eV, as a mean over polarisations. The first transition at that point whose mean Kane energy is 1 eV or more lies 2.16 eV higher.", "Some polarisation reaches 1 per μm at 1.68 eV, and at 1.92 eV all of them do, a spread of 0.24 eV. The first polarisation lies at 30° from a and the last at 58° from a, 88° apart.", "Up to 9 eV, the mean ε₂, smoothed by 0.1 eV, has peaks of 9.2 at 3.2 eV and 10 at 5.7 eV.", "Light of 589 nm lies above the direct gap, so the index there is the real part of a complex one, which we haven't tested and which can change fast with the wavelength. The mean index doesn't rise from 656 nm to 486, where it is 3.27 and 3.26, so it has no Abbe number.", "Sunlight (AM1.5G) offers 37.7 mA/cm² above the band gap of 1.25 eV, of which a film 500 nm thick on a mirror, with no reflection at its front, absorbs 22.3 by direct transitions. With only the radiative loss of a perfect absorber with that gap, a film's efficiency would be 19.3%. With so indirect a gap a real film also absorbs with a phonon's help, as silicon does, and could be far more efficient.", "The remaining notes are on the crystal's structure and ground state.", "The crystal's relaxation moved far from the starting structure.", "At its size, the gap in r²SCAN is typically 20 to 40% too narrow, by our tests, and can be under half the real one."]}, "run_times": {"this_property": ["HSE06 single point with band energies (17 atoms, 81 k-points, bands at 8 k-points): 28 s on 16 vCPUs (AMD EPYC).", "r²SCAN single point with independent-particle optics (17 atoms, 120 k-points, 60-point k-mesh for the optics, 95 bands, k·p interpolation between the k-points): 2.0 min on 4 vCPUs (Intel Xeon).", "r²SCAN single point with independent-particle optics (17 atoms, 120 k-points, 1 k-point for the optics, 28 empty bands): 43 s on 4 vCPUs (Intel Xeon).", "Together these used 18 vCPU-minutes."]}}